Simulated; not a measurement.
{"formula": "Ag2AlBSe4", "space_group": "I-4", "property": "thermal expansion", "method": {"name": "the quasi-harmonic approximation to first order (Grüneisen's relation), by finite displacements in r²SCAN", "program": "The DFT code for the forces and stresses, with our own scripts for the phonons and their sums", "known_error": "In our test of r²SCAN on 31 insulators without moments, mostly simple and all bonded in three dimensions, the mean coefficient near 300 K was typically 9% from the measured one, and nine in ten were within 20%, while the seven whose axes were compared, all uniaxial, were typically 1 × 10⁻⁶/K off along an axis and 4 at worst, which a crystal that expands more may exceed."}, "notes": ["The phonons are frozen waves at 4 special wavevectors, in supercells of up to 32 atoms, with the crystal pulled and pushed by up to 0.8%.", "The modes and the stiffness are kept as at 0 K, so above 300 K a real crystal's coefficient usually rises further than these do.", "The full quasi-harmonic approximation, which lets the crystal soften as it swells and here, as a simplification, takes each frequency as a straight line in the strain, tends to overshoot in insulators.", "The listed modes are at the volume of 0 K, and their Grüneisen parameters are for pressure from all sides. A single mode's is less sure than a group's, above all at a low frequency.", "Left out are defects, melting and other changes of phase, and any anharmonicity beyond the modes' shift with strain.", "A mean coefficient is over the directions, and at one temperature unless a range is named. The bulk moduli are Reuss's bound. Those at 0 and 300 K are the static lattice's at those temperatures' volumes, so they have only the softening that comes from swelling. The modes are grouped by frequency, and their Grüneisen parameters are weighted by heat capacity. Those, the thermal pressures and any compliances are at the volume of 0 K with zero-point motion, and the mean coefficient is the thermal pressure over three times the modulus there.", "Wavevectors q are in the reciprocal axes of the conventional cell.", "The remaining notes are on the crystal's structure and ground state.", "r²SCAN puts Cu's and Ag's filled d levels too high, so such a compound's gap is typically 0.6 to 1.1 eV too narrow, and can close."], "caution": "Some of these results are doubtful; see the notes after them.", "values": {"mean_linear_expansion_at_300_K_1e-6_per_K": 7.7, "expansion_by_axis_at_300_K_1e-6_per_K": {"a": 18.6, "b": 18.6, "c": -14.2}, "thermal_pressure_by_axis_at_300_K_MPa_per_K": {"a": 1.9, "b": 1.9, "c": 1.0}, "compliances_at_0_K_per_TPa": {"S11 + S12": 15.6, "S13": -11.4, "S33": 29.5}, "mean_linear_expansion_by_temperature_1e-6_per_K": {"100 K": 4.0, "200 K": 6.6, "300 K": 7.7, "400 K": 8.2, "500 K": 8.4, "700 K": 8.6, "1000 K": null, "1300 K": null}, "mean_linear_expansion_from_300_to_1000_K_1e-6_per_K": null, "fully_quasi_harmonic_expansion_at_300_K_1e-6_per_K": 8.0, "mean_gruneisen_parameter_at_300_K": 0.91, "mean_frequency_by_third_of_the_modes_cm-1": {"lowest": 59, "middle": 155, "highest": 388}, "gruneisen_parameter_by_third_of_the_modes": {"lowest": 0.2, "middle": 1.4, "highest": 1.3}, "part_of_mean_expansion_by_third_of_the_modes_1e-6_per_K": {"lowest": 0.5, "middle": 4.1, "highest": 3.1}, "thermal_pressure_at_300_K_MPa_per_K": 1.5, "zero_point_swelling_percent_of_volume": 0.5, "volume_at_300_K_Å3_per_atom": 22.05, "density_at_300_K_g_per_cm3": 5.36, "static_bulk_modulus_GPa": 68, "bulk_modulus_at_0_K_GPa": 67, "bulk_modulus_at_300_K_GPa": 65, "heat_capacity_at_constant_pressure_at_300_K_J_per_K_mol_atoms": 22.5, "specific_heat_at_300_K_J_per_g_K": 0.317, "calculated_wavevectors": [{"at": "q = (1/4, 0, 1/4)", "percent_of_zone": 25.0, "modes_as_cm-1_and_gruneisen_parameter": [[23, -3.6], [29, -2.6], [35, -0.9], [43, -0.3], [54, 1.2], [62, 1.5], [86, 1.3], [101, 1.6], [104, 1.9], [132, 1.4], [138, 1.5], [159, 1.4], [168, 1.3], [178, 1.11], [185, 1.21], [193, 1.17], [197, 1.04], [233, 1.21], [337, 1.49], [348, 1.59], [362, 1.4], [519, 1.24], [540, 1.24], [552, 1.17]]}, {"at": "q = (1/4, 0, 3/4)", "percent_of_zone": 25.0, "modes_as_cm-1_and_gruneisen_parameter": [[32, -2.1], [39, -0.5], [44, 0.1], [52, 0.3], [57, 0.8], [58, 0.9], [96, 1.2], [111, 1.0], [125, 1.2], [129, 1.4], [135, 1.6], [151, 1.5], [163, 1.6], [171, 1.17], [176, 1.41], [185, 1.01], [205, 1.3], [225, 1.25], [342, 1.5], [348, 1.61], [361, 1.33], [524, 1.21], [552, 1.18], [555, 1.17]]}, {"at": "q = (1/2, 1/4, 1/4)", "percent_of_zone": 25.0, "modes_as_cm-1_and_gruneisen_parameter": [[36, -1.6], [38, -0.7], [44, 0.4], [53, 0.3], [57, 0.8], [62, 1.0], [95, 1.0], [105, 1.1], [121, 1.0], [129, 1.7], [133, 1.7], [156, 1.7], [159, 1.5], [170, 1.45], [180, 1.11], [192, 0.99], [208, 1.16], [228, 1.21], [337, 1.47], [351, 1.54], [363, 1.36], [524, 1.23], [546, 1.21], [553, 1.18]]}, {"at": "q = (1/4, 1/2, 1/4)", "percent_of_zone": 25.0, "modes_as_cm-1_and_gruneisen_parameter": [[36, -1.1], [39, -0.7], [44, 0.0], [50, 0.6], [56, 0.7], [63, 0.9], [97, 0.7], [108, 1.1], [119, 1.8], [129, 1.5], [134, 1.4], [153, 1.6], [158, 1.5], [170, 1.5], [181, 1.1], [193, 1.04], [208, 1.21], [228, 1.18], [338, 1.49], [351, 1.55], [362, 1.34], [524, 1.23], [545, 1.21], [555, 1.18]]}]}, "structure": {"cell": {"a": 5.87, "c": 10.145}, "sites": [["Ag", "2a", 0, 0, 0], ["Ag", "2c", 0, 0.5, 0.25], ["Al", "2b", 0, 0, 0.5], ["B", "2d", 0, 0.5, 0.75], ["Se", "8g", 0.191, 0.2773, 0.635]], "relaxed_in": "r²SCAN", "starting_structure": "a calculated one from the Alexandria database"}, "ground_state": {"method": "r²SCAN", "program": "dft", "energy_above_hull_meV_per_atom": 37, "magnetic_order": "none"}, "notes_on_the_results": {"notes": ["As a check, a set that samples the zone more coarsely (3 special wavevectors, in supercells of up to 32 atoms) gives a mean coefficient of 7.2 × 10⁻⁶/K and a mean Grüneisen parameter of 0.85, both at 300 K. Along an axis the two sets' coefficients differ by up to 0.5 × 10⁻⁶/K. Both sets were chosen by the learned potentials PET-OMAD and PET-MAD, which give 11.9 and 7.7 × 10⁻⁶/K for the mean coefficient at 300 K, on structures that the potentials relaxed and DFT didn't.", "By 1000 K its length along an axis has changed by over 1.7%, beyond which this first-order theory isn't trusted. At face value, and if the crystal stays solid, its mean coefficients in 10⁻⁶/K are 8.8 at 1000 K, 8.8 at 1300 K and an average of 8.5 from 300 to 1000 K, none of which is counted as a result.", "In the coarser set of wavevectors, the Grüneisen parameters of the groups of modes differ by up to 0.13, and their mean frequencies by up to 1%.", "Modes with a negative Grüneisen parameter cancel 15% of what the rest adds to the mean coefficient. In the coarser set that share is 21%.", "In DFT the crystal has no imaginary mode at the wavevectors that were calculated for these numbers, near the volume that zero-point motion gives it. It is stable throughout the zone in the learned potentials PET-OMAD, PET-MAD and PET-OMat, on structures that the potentials relaxed and DFT didn't.", "A separate calculation of its harmonic spectrum, by frozen waves, found no imaginary mode at its own wavevectors."]}, "run_times": {"this_property": ["The learned potential PET-OMAD, relaxation, and quasi-harmonic phonons in supercells (8-atom unit cell): 2.5 min on 4 vCPUs (AMD EPYC).", "The learned potential PET-MAD, relaxation, and quasi-harmonic phonons in supercells (8-atom unit cell): 3.0 min on 4 vCPUs (AMD EPYC).", "The learned potential PET-OMat, relaxation, and quasi-harmonic phonons in supercells (8-atom unit cell): 2.5 min on 4 vCPUs (AMD EPYC).", "r²SCAN single point (8 atoms, 128 k-points): 21 s on 4 vCPUs (AMD EPYC).", "r²SCAN single point, 15 runs (8 atoms, 128 k-points): 9 to 20 s each on 4 vCPUs (Intel Xeon), summing to 3.6 min.", "r²SCAN single point, 484 runs (32 atoms): from 29 s (32 k-points) to 3.0 min (40 k-points) on 16 vCPUs (Intel Xeon), summing to 7.9 h.", "Together these used 127 vCPU-hours."]}}